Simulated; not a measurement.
{"formula": "AgMgGaF6", "space_group": "P-31c", "property": "point defect", "of": {"defect": "Pr on Ag's site"}, "method": {"name": "HSE06 supercell at one k-point, with the atoms held where r²SCAN left them after a search in PBEsol, and corrected for its size, with the 4f electrons of Pr held in the core, as many as Pr³⁺ has", "program": "VASP 6.6.1, with our DFT code for the band gap and the permittivities, and pydefect 0.10.1 for the correction", "known_error": "This sort of defect wasn't checked systematically, but donors' levels deeper than 0.1 eV were 0.3 eV from measured ones on average, and anion vacancies' 0.5 eV; any level at which the 4f shell of Pr gains or loses an electron is missing, and so is any charge that needs one."}, "notes": ["Charges from +2 to 0 were calculated, in a supercell of 72 atoms whose images lie 10.3 Å apart. There, at one mean-value k-point, away from Γ, VASP relaxed ten defect structures with PBEsol, and then, with r²SCAN, the best at each charge that the defect held. A relaxation stops, often at its first step in the second functional, once it is predicted to gain under 4 meV more in the first or 8 meV in the second, and that gain is counted. One that runs out of steps may have up to 50 meV left. The size correction (after Kumagai and Oba) uses a static permittivity of 5.6.", "The 4f electrons of Pr are held in the core, so any band edge, level or trapping that they would bring is left out.", "Only the nearest neighbours are listed, so longer bonds may be left out.", "The remaining notes are on the crystal's structure and ground state.", "r²SCAN puts Cu's and Ag's filled d levels too high, so such a compound's gap is typically 1 to 2 eV too narrow, and can close."], "caution": "Some of these results are doubtful; see the notes after them.", "structure": {"cell": {"a": 5.202, "c": 10.284}, "sites": [["Ag", "2b", 0, 0, 0], ["Mg", "2c", "1/3", "2/3", 0.25], ["Ga", "2d", "2/3", "1/3", 0.25], ["F", "12i", 0.0132, 0.3806, 0.6482]], "relaxed_in": "r²SCAN", "starting_structure": "a calculated one from the Alexandria database"}, "values": {"host_band_gap_eV": 4.56, "stable_charges": [2, 1, 0], "further_charges_may_be_stable": true, "transition_levels": [{"charges": "+2/+1", "above_valence_band_eV": 3.91, "below_conduction_band_eV": 0.65}, {"charges": "+1/0", "above_valence_band_eV": null, "below_conduction_band_eV": null}]}, "ground_state": {"method": "r²SCAN", "program": "our DFT code", "energy_above_hull_meV_per_atom": 28, "magnetic_order": "none"}, "notes_on_the_results": {"notes": ["VASP then ran HSE06 on two of the defect's structures and on the perfect cell, with the atoms held. Those are the states that were stable in r²SCAN or might become so, and the hybrid hasn't tested any other charge. The valence-band top is the perfect cell's highest level, moved by r²SCAN's step from its k-point to the true top, and the gap of 4.6 eV is HSE06's by our DFT code.", "As the Fermi level rises through the gap, the defect's charge goes from +2 to +1, then 0. (+2/+1) lies 3.91 eV above the valence-band top and 0.65 eV below the conduction-band bottom. (+1/0) isn't settled: at a charge of 0, a further electron may well be held like the one before it, but this method can't show by how much. It isn't known whether the defect can turn negative.", "Counting from the valence-band top, the study from r²SCAN's energies, in the same gap, has (+2/+1) at 2.97 eV; (+1/0) not settled. That study's energy at a charge of +1 isn't plain r²SCAN's, whose self-interaction tends to spread a carrier. The trapped electron's energy is taken from its orbital, as calculated in the same structure without that carrier. Not all of that study's levels are settled.", "At a charge of +2, it has 6 F at 2.36 Å, where Ag had 6 F at 2.47 Å. At a charge of +1, with one unpaired electron and 56% of the atoms' spin on one Ga, it has 7 F at 2.26 to 2.48 Å, where Ag had 6 F at 2.47 Å, and lies 0.3 Å off the site, and one F atom has moved 1.0 Å towards the defect's site.", "With self-interaction taken out, the study in r²SCAN traps an electron 1.59 eV from the conduction-band bottom, at a charge of +1. Methods can differ by half an eV or more on such a carrier, even on one structure.", "HSE06 often makes so wide a gap too narrow, by a few tenths of an eV or, in the widest, by over 2 eV, so levels may lie further from one edge or both than is given, and one just inside the true gap may be missed."]}, "run_times": {"this_property": ["Our DFT code, r²SCAN single point, 2 runs (18 atoms): 8 s (48 k-points) and 14 s (196 k-points) on 4 vCPUs (AMD EPYC).", "Our DFT code, HSE06 single point with band energies (18 atoms, 48 k-points, bands at 2 k-points): 78 s on 16 vCPUs (Intel Xeon).", "Our DFT code, r²SCAN single point with band energies (18 atoms, 108 k-points, bands at 4 k-points): 12 s on 4 vCPUs (AMD EPYC).", "Our DFT code, r²SCAN DFPT Γ-point phonons, permittivity and Born charges with their ground state (18 atoms, 75 k-points, further k-points of its own for the field's response): 42 s on 16 vCPUs (AMD EPYC).", "pydefect, finite-size charge corrections, 12 runs: 2 to 3 s each on 4 vCPUs, summing to 26 s.", "Its runs, timed or not, include those on the perfect crystal, and the semilocal search for the defect's structures."]}}